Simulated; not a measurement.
{"material": "amorphous Ba₀.₈Ta₀.₂O₁.₃ on GaN", "family": "amorphous insulators on GaN and silicon carbide", "design": {"channel": "GaN", "host": "Ba", "guest": "Ta", "share": 0.2, "nitrogen": 0}, "what": "one periodic stack of amorphous Ba₀.₈Ta₀.₂O₁.₃ and GaN(0001), with two interfaces", "formula": "Ba32Ga120Ta8H18N120O61", "method": "Quenched from the melt with the learned potential PET-MAD, and partly relaxed in r²SCAN with the channel's inner planes held. The barriers use this stack's line-up, HSE06 edges for the channel, and dielectric-dependent PBE0 edges for the vibrating glass. The channel is two mirrored halves, whose backs are capped with hydrogen and face each other across a gap.", "check_against_measurements": {"summary": "Barriers for holes were compared with 18 photoemission values from three groups, mostly of simple oxides on GaN. A change of insulator within one group's values was 0.63 eV off, against 1.03 eV for predicting no change, but among the metal oxides alone it was hardly better than predicting no change. Barriers for electrons failed the same check (1.6 eV off, no better than no change), and oxynitrides, the interface's own dipole and the other properties are unchecked.", "properties": {"barrier for holes": {"bar": "missed, with an error in a change of 0.63 eV, where 0.5 was allowed and predicting no change gives 1.03", "least_change_taken_as_resolved": "0.65 eV"}}, "failed": {"barrier for electrons": "an error in a change of 1.63 eV, against a bar of 0.50 and 1.60 for predicting no change"}}, "known_limit": "Against 12 measured cases on GaN and SiC, ten of this method's conduction edges were within about 0.8 eV, as often high as low. MgO's was about 3 eV too low, and that of an oxide of Al and Ti 1.5 eV too high. So a change in the barrier for electrons between insulators was no better than predicting none.", "caveats": ["By our own rule, a cell is partly crystallised if its cations' strongest Bragg peak is over half a perfect crystal's. Glassy ones have 0.15 to 0.4 of it, and some lie between.", "The hybrid's gaps of these glasses can miss those of real films by about 2 eV either way. Silica's is 9.9 eV against a measured 8.9 (Afanas'ev and Stesmans, 2000), and MgO's barriers on GaN are 2.3 eV for holes and 0.1 for electrons, against a measured 1.2 and 2.8 (Supardan and colleagues, 2019)."], "quench_ps": 13.8, "partly_crystallised": false, "strongest_bragg_peak_of_the_cations": 0.364, "barriers_ev": {"electrons": 0.995, "holes": 0.6}, "r2scan_gap_at_one_k_point_ev": 1.772, "largest_force_left_ev_angstrom": 0.652, "structure_from_learned_potential": {"lattice_angstrom": [[9.567, 5.524, 0.0], [-9.567, 5.524, 0.0], [0.0, 0.0, 51.323]], "sites_fractional": [["Ga", 0.0001, 0.4991, 0.5484], ["Ga", 0.165, 0.8285, 0.5487], ["Ga", 0.9987, 0.9921, 0.5508], ["Ga", 0.1617, 0.3281, 0.5456], ["Ga", 0.3482, 0.669, 0.5448], ["Ga", 0.3305, 0.1684, 0.5381], ["Ga", 0.4966, 0.5124, 0.5402], ["Ga", 0.6458, 0.8164, 0.546], ["Ga", 0.5004, 0.006, 0.549], ["Ga", 0.6612, 0.3357, 0.5495], ["Ga", 0.8285, 0.6689, 0.5484], ["Ga", 0.8337, 0.1678, 0.5487], ["N", 0.172, 0.6634, 0.5356], ["N", 0.3316, 0.0009, 0.5345], ["N", 0.1592, 0.1614, 0.5337], ["N", 0.3233, 0.4935, 0.5319], ["N", 0.4987, 0.8443, 0.5324], ["N", 0.4968, 0.3401, 0.5335], ["N", 0.6682, 0.6675, 0.5315], ["N", 0.8256, 0.991, 0.5377], ["N", 0.6675, 0.172, 0.5356], ["N", 0.8323, 0.5009, 0.5363], ["N", 0.9993, 0.8297, 0.535], ["N", 0.9979, 0.3327, 0.5341], ["Ga", 0.1667, 0.6658, 0.4969], ["Ga", 0.3332, 0.9966, 0.4958], ["Ga", 0.1627, 0.1654, 0.4953], ["Ga", 0.3306, 0.4991, 0.4944], ["Ga", 0.5004, 0.8355, 0.4953], ["Ga", 0.5025, 0.3352, 0.4947], ["Ga", 0.6694, 0.6687, 0.4944], ["Ga", 0.8326, 0.9991, 0.4978], ["Ga", 0.6671, 0.1672, 0.4974], ["Ga", 0.8335, 0.5005, 0.4975], ["Ga", 1.0, 0.8331, 0.4972], ["Ga", 0.9987, 0.3336, 0.4963], ["N", 0.0, 0.5, 0.4836], ["N", 0.1667, 0.8333, 0.4836], ["N", 0.0, 0.0, 0.4836], ["N", 0.1667, 0.3333, 0.4836], ["N", 0.3333, 0.6667, 0.4836], ["N", 0.3333, 0.1667, 0.4836], ["N", 0.5, 0.5, 0.4836], ["N", 0.6667, 0.8333, 0.4836], ["N", 0.5, 0.0, 0.4836], ["N", 0.6667, 0.3333, 0.4836], ["N", 0.8333, 0.6667, 0.4836], ["N", 0.8333, 0.1667, 0.4836], ["Ga", 0.0, 0.5, 0.4455], ["Ga", 0.1667, 0.8333, 0.4455], ["Ga", 0.0, 0.0, 0.4455], ["Ga", 0.1667, 0.3333, 0.4455], ["Ga", 0.3333, 0.6667, 0.4455], ["Ga", 0.3333, 0.1667, 0.4455], ["Ga", 0.5, 0.5, 0.4455], ["Ga", 0.6667, 0.8333, 0.4455], ["Ga", 0.5, 0.0, 0.4455], ["Ga", 0.6667, 0.3333, 0.4455], ["Ga", 0.8333, 0.6667, 0.4455], ["Ga", 0.8333, 0.1667, 0.4455], ["N", 0.1667, 0.6667, 0.433], ["N", 0.3333, 1.0, 0.433], ["N", 0.1667, 0.1667, 0.433], ["N", 0.3333, 0.5, 0.433], ["N", 0.5, 0.8333, 0.433], ["N", 0.5, 0.3333, 0.433], ["N", 0.6667, 0.6667, 0.433], ["N", 0.8333, 1.0, 0.433], ["N", 0.6667, 0.1667, 0.433], ["N", 0.8333, 0.5, 0.433], ["N", 0.0, 0.8333, 0.433], ["N", 1.0, 0.3333, 0.433], ["Ga", 0.1667, 0.6667, 0.3949], ["Ga", 0.3333, 1.0, 0.3949], ["Ga", 0.1667, 0.1667, 0.3949], ["Ga", 0.3333, 0.5, 0.3949], ["Ga", 0.5, 0.8333, 0.3949], ["Ga", 0.5, 0.3333, 0.3949], ["Ga", 0.6667, 0.6667, 0.3949], ["Ga", 0.8333, 1.0, 0.3949], ["Ga", 0.6667, 0.1667, 0.3949], ["Ga", 0.8333, 0.5, 0.3949], ["Ga", 0.0, 0.8333, 0.3949], ["Ga", 1.0, 0.3333, 0.3949], ["N", 0.0, 0.5, 0.3824], ["N", 0.1667, 0.8333, 0.3824], ["N", 0.0, 0.0, 0.3824], ["N", 0.1667, 0.3333, 0.3824], ["N", 0.3333, 0.6667, 0.3824], ["N", 0.3333, 0.1667, 0.3824], ["N", 0.5, 0.5, 0.3824], ["N", 0.6667, 0.8333, 0.3824], ["N", 0.5, 0.0, 0.3824], ["N", 0.6667, 0.3333, 0.3824], ["N", 0.8333, 0.6667, 0.3824], ["N", 0.8333, 0.1667, 0.3824], ["Ga", 0.0, 0.5, 0.3443], ["Ga", 0.1667, 0.8333, 0.3443], ["Ga", 0.0, 0.0, 0.3443], ["Ga", 0.1667, 0.3333, 0.3443], ["Ga", 0.3333, 0.6667, 0.3443], ["Ga", 0.3333, 0.1667, 0.3443], ["Ga", 0.5, 0.5, 0.3443], ["Ga", 0.6667, 0.8333, 0.3443], ["Ga", 0.5, 0.0, 0.3443], ["Ga", 0.6667, 0.3333, 0.3443], ["Ga", 0.8333, 0.6667, 0.3443], ["Ga", 0.8333, 0.1667, 0.3443], ["N", 0.1667, 0.6667, 0.3318], ["N", 0.3333, 1.0, 0.3318], ["N", 0.1667, 0.1667, 0.3318], ["N", 0.3333, 0.5, 0.3318], ["N", 0.5, 0.8333, 0.3318], ["N", 0.5, 0.3333, 0.3318], ["N", 0.6667, 0.6667, 0.3318], ["N", 0.8333, 1.0, 0.3318], ["N", 0.6667, 0.1667, 0.3318], ["N", 0.8333, 0.5, 0.3318], ["N", 0.0, 0.8333, 0.3318], ["N", 1.0, 0.3333, 0.3318], ["H", 0.3333, 1.0, 0.3119], ["H", 0.1667, 0.1667, 0.3119], ["H", 0.3333, 0.5, 0.3119], ["H", 0.5, 0.8333, 0.3119], ["H", 0.6667, 0.6667, 0.3119], ["H", 0.6667, 0.1667, 0.3119], ["H", 0.8333, 0.5, 0.3119], ["H", 0.0, 0.8333, 0.3119], ["H", 1.0, 0.3333, 0.3119], ["Ga", 0.9877, 0.4891, 0.9964], ["Ga", 0.175, 0.8314, 0.9968], ["Ga", 0.997, 0.0063, 0.9989], ["Ga", 0.1685, 0.3345, 0.9995], ["Ga", 0.3399, 0.6673, 0.0007], ["Ga", 0.333, 0.1637, 0.0003], ["Ga", 0.4956, 0.499, 0.9991], ["Ga", 0.6617, 0.8486, 0.0032], ["Ga", 0.5184, 0.0033, 0.003], ["Ga", 0.6594, 0.3256, 0.0004], ["Ga", 0.8325, 0.6766, 0.9962], ["Ga", 0.8165, 0.1474, 0.0022], ["N", 0.162, 0.6577, 0.0102], ["N", 0.3418, 1.0, 0.0109], ["N", 0.1675, 0.1668, 0.0122], ["N", 0.332, 0.4982, 0.0132], ["N", 0.493, 0.8312, 0.0161], ["N", 0.4964, 0.3336, 0.0125], ["N", 0.6626, 0.673, 0.0102], ["N", 0.8349, 0.9964, 0.0154], ["N", 0.6704, 0.1724, 0.0159], ["N", 0.8277, 0.5032, 0.0101], ["N", 0.0061, 0.8381, 0.0097], ["N", 0.9921, 0.3231, 0.0102], ["Ga", 0.1657, 0.6653, 0.0492], ["Ga", 0.3338, 0.9995, 0.05], ["Ga", 0.1665, 0.1667, 0.0503], ["Ga", 0.3336, 0.4997, 0.0507], ["Ga", 0.4988, 0.8325, 0.0527], ["Ga", 0.4994, 0.3334, 0.0504], ["Ga", 0.6665, 0.6669, 0.0496], ["Ga", 0.8345, 0.9999, 0.0523], ["Ga", 0.6673, 0.1679, 0.0525], ["Ga", 0.8331, 0.501, 0.0491], ["Ga", 0.0009, 0.8339, 0.0489], ["Ga", 0.9993, 0.3327, 0.0496], ["N", 0.0, 0.5, 0.0631], ["N", 0.1667, 0.8333, 0.0631], ["N", 0.0, 0.0, 0.0631], ["N", 0.1667, 0.3333, 0.0631], ["N", 0.3333, 0.6667, 0.0631], ["N", 0.3333, 0.1667, 0.0631], ["N", 0.5, 0.5, 0.0631], ["N", 0.6667, 0.8333, 0.0631], ["N", 0.5, 0.0, 0.0631], ["N", 0.6667, 0.3333, 0.0631], ["N", 0.8333, 0.6667, 0.0631], ["N", 0.8333, 0.1667, 0.0631], ["Ga", 0.0, 0.5, 0.1012], ["Ga", 0.1667, 0.8333, 0.1012], ["Ga", 0.0, 0.0, 0.1012], ["Ga", 0.1667, 0.3333, 0.1012], ["Ga", 0.3333, 0.6667, 0.1012], ["Ga", 0.3333, 0.1667, 0.1012], ["Ga", 0.5, 0.5, 0.1012], ["Ga", 0.6667, 0.8333, 0.1012], ["Ga", 0.5, 0.0, 0.1012], ["Ga", 0.6667, 0.3333, 0.1012], ["Ga", 0.8333, 0.6667, 0.1012], ["Ga", 0.8333, 0.1667, 0.1012], ["N", 0.1667, 0.6667, 0.1137], ["N", 0.3333, 1.0, 0.1137], ["N", 0.1667, 0.1667, 0.1137], ["N", 0.3333, 0.5, 0.1137], ["N", 0.5, 0.8333, 0.1137], ["N", 0.5, 0.3333, 0.1137], ["N", 0.6667, 0.6667, 0.1137], ["N", 0.8333, 1.0, 0.1137], ["N", 0.6667, 0.1667, 0.1137], ["N", 0.8333, 0.5, 0.1137], ["N", 0.0, 0.8333, 0.1137], ["N", 1.0, 0.3333, 0.1137], ["Ga", 0.1667, 0.6667, 0.1518], ["Ga", 0.3333, 1.0, 0.1518], ["Ga", 0.1667, 0.1667, 0.1518], ["Ga", 0.3333, 0.5, 0.1518], ["Ga", 0.5, 0.8333, 0.1518], ["Ga", 0.5, 0.3333, 0.1518], ["Ga", 0.6667, 0.6667, 0.1518], ["Ga", 0.8333, 1.0, 0.1518], ["Ga", 0.6667, 0.1667, 0.1518], ["Ga", 0.8333, 0.5, 0.1518], ["Ga", 0.0, 0.8333, 0.1518], ["Ga", 1.0, 0.3333, 0.1518], ["N", 0.0, 0.5, 0.1643], ["N", 0.1667, 0.8333, 0.1643], ["N", 0.0, 0.0, 0.1643], ["N", 0.1667, 0.3333, 0.1643], ["N", 0.3333, 0.6667, 0.1643], ["N", 0.3333, 0.1667, 0.1643], ["N", 0.5, 0.5, 0.1643], ["N", 0.6667, 0.8333, 0.1643], ["N", 0.5, 0.0, 0.1643], ["N", 0.6667, 0.3333, 0.1643], ["N", 0.8333, 0.6667, 0.1643], ["N", 0.8333, 0.1667, 0.1643], ["Ga", 0.0, 0.5, 0.2024], ["Ga", 0.1667, 0.8333, 0.2024], ["Ga", 0.0, 0.0, 0.2024], ["Ga", 0.1667, 0.3333, 0.2024], ["Ga", 0.3333, 0.6667, 0.2024], ["Ga", 0.3333, 0.1667, 0.2024], ["Ga", 0.5, 0.5, 0.2024], ["Ga", 0.6667, 0.8333, 0.2024], ["Ga", 0.5, 0.0, 0.2024], ["Ga", 0.6667, 0.3333, 0.2024], ["Ga", 0.8333, 0.6667, 0.2024], ["Ga", 0.8333, 0.1667, 0.2024], ["N", 0.1667, 0.6667, 0.2149], ["N", 0.3333, 1.0, 0.2149], ["N", 0.1667, 0.1667, 0.2149], ["N", 0.3333, 0.5, 0.2149], ["N", 0.5, 0.8333, 0.2149], ["N", 0.5, 0.3333, 0.2149], ["N", 0.6667, 0.6667, 0.2149], ["N", 0.8333, 1.0, 0.2149], ["N", 0.6667, 0.1667, 0.2149], ["N", 0.8333, 0.5, 0.2149], ["N", 0.0, 0.8333, 0.2149], ["N", 1.0, 0.3333, 0.2149], ["H", 0.3333, 1.0, 0.2348], ["H", 0.1667, 0.1667, 0.2348], ["H", 0.3333, 0.5, 0.2348], ["H", 0.5, 0.8333, 0.2348], ["H", 0.6667, 0.6667, 0.2348], ["H", 0.6667, 0.1667, 0.2348], ["H", 0.8333, 0.5, 0.2348], ["H", 0.0, 0.8333, 0.2348], ["H", 1.0, 0.3333, 0.2348], ["Ba", 0.6488, 0.0418, 0.8141], ["Ta", 0.19, 0.9944, 0.7393], ["O", 0.7547, 0.5007, 0.8831], ["Ba", 0.8215, 0.8322, 0.8656], ["O", 0.8718, 0.8543, 0.6499], ["Ba", 0.3935, 0.2186, 0.8026], ["Ba", 0.0553, 0.9115, 0.9387], ["O", 0.7977, 0.0321, 0.7747], ["O", 0.9626, 0.0426, 0.9655], ["O", 0.6759, 0.7248, 0.8197], ["O", 0.3997, 0.8166, 0.908], ["O", 0.607, 0.3299, 0.583], ["O", 0.7822, 0.6772, 0.5822], ["Ba", 0.0553, 0.2876, 0.8376], ["O", 0.3675, 0.993, 0.814], ["O", 0.4926, 0.4873, 0.7884], ["Ba", 0.4438, 0.4415, 0.7257], ["O", 0.0055, 0.4893, 0.5855], ["Ba", 0.2105, 0.7568, 0.802], ["O", 0.1742, 0.8177, 0.5833], ["Ba", 0.2032, 0.6219, 0.9409], ["O", 0.5748, 0.9103, 0.6401], ["O", 0.0043, 0.9275, 0.7307], ["Ta", 0.4898, 0.6248, 0.8085], ["O", 0.4107, 0.6987, 0.9675], ["Ba", 0.2735, 0.0634, 0.6047], ["O", 0.8656, 0.037, 0.8367], ["O", 0.635, 0.6882, 0.7276], ["O", 0.2263, 0.8895, 0.64], ["O", 0.4442, 0.7394, 0.789], ["Ba", 0.5472, 0.4985, 0.6033], ["Ba", 0.8634, 0.3766, 0.6885], ["O", 0.652, 0.4264, 0.7005], ["O", 0.861, 0.3208, 0.7384], ["O", 0.0152, 0.3602, 0.7878], ["O", 0.2255, 0.1944, 0.8395], ["O", 0.2344, 0.5357, 0.8899], ["O", 0.2073, 0.848, 0.7531], ["Ba", 0.4781, 0.0527, 0.9396], ["Ba", 0.3568, 0.7736, 0.6115], ["O", 0.8194, 0.6994, 0.9607], ["Ba", 0.7581, 0.5304, 0.8175], ["O", 0.8387, 0.339, 0.8521], ["Ba", 0.7332, 0.4583, 0.9392], ["Ba", 0.2698, 0.0052, 0.8592], ["O", 0.9647, 0.4558, 0.961], ["O", 0.6911, 0.2221, 0.9052], ["Ta", 0.574, 0.386, 0.6648], ["Ba", 0.4388, 0.9885, 0.6732], ["O", 0.4703, 0.4846, 0.6758], ["Ba", 0.9276, 0.9406, 0.7996], ["Ba", 0.8349, 0.6426, 0.7309], ["O", 0.1758, 0.3875, 0.7104], ["Ba", 0.8242, 0.9651, 0.6139], ["O", 0.8738, 0.1995, 0.5836], ["Ba", 0.9629, 0.696, 0.6136], ["Ba", 0.0297, 0.6429, 0.8715], ["Ba", 0.6735, 0.1887, 0.6143], ["Ta", 0.3827, 0.7059, 0.8795], ["Ba", 0.2176, 0.344, 0.6623], ["O", 0.4922, 0.6735, 0.5695], ["Ta", 0.8664, 0.3697, 0.7732], ["O", 0.4687, 0.3335, 0.9193], ["O", 0.0337, 0.0004, 0.5852], ["O", 0.9628, 0.256, 0.6321], ["O", 0.4423, 0.8111, 0.7034], ["O", 0.0059, 0.6317, 0.6974], ["O", 0.6167, 0.2533, 0.9676], ["O", 0.975, 0.737, 0.8311], ["Ba", 0.5897, 0.8637, 0.7456], ["O", 0.4952, 0.0003, 0.584], ["O", 0.2829, 0.058, 0.7081], ["Ta", 0.0565, 0.3656, 0.6027], ["O", 0.3046, 0.1505, 0.9629], ["O", 0.7049, 0.5128, 0.642], ["O", 0.5525, 0.7021, 0.8821], ["O", 0.2006, 0.359, 0.9636], ["Ta", 0.6974, 0.3162, 0.8748], ["Ba", 0.9629, 0.2293, 0.9396], ["O", 0.0387, 0.8494, 0.8904], ["O", 0.1951, 0.2482, 0.9174], ["O", 0.3689, 0.5466, 0.8366], ["O", 0.4124, 0.2764, 0.6423], ["O", 0.5297, 0.2495, 0.8564], ["O", 0.905, 0.5538, 0.7751], ["O", 0.6318, 0.2454, 0.6631], ["O", 0.2054, 0.4965, 0.6236], ["O", 0.1788, 0.3321, 0.5815], ["Ba", 0.0247, 0.2027, 0.7446], ["O", 0.209, 0.8384, 0.9616], ["Ba", 0.0578, 0.8645, 0.6758], ["Ba", 0.2102, 0.6426, 0.7207], ["Ba", 0.3797, 0.3801, 0.8757], ["O", 0.6613, 0.9977, 0.9773], ["O", 0.4875, 0.4758, 0.9625], ["Ta", 0.3307, 0.3084, 0.9442], ["Ba", 0.62, 0.7577, 0.6749], ["Ba", 0.6055, 0.7295, 0.942], ["O", 0.3089, 0.7722, 0.8538], ["O", 0.7008, 0.2802, 0.7924], ["O", 0.2276, 0.1449, 0.7616]]}, "structure_after_r2scan": {"lattice_angstrom": [[9.567, 5.524, 0.0], [-9.567, 5.524, 0.0], [0.0, 0.0, 51.323]], "sites_fractional": [["Ga", 0.0029, 0.498, 0.5487], ["Ga", 0.1684, 0.8287, 0.549], ["Ga", 0.0047, 0.9922, 0.5509], ["Ga", 0.1643, 0.3277, 0.5453], ["Ga", 0.3464, 0.6659, 0.5443], ["Ga", 0.3332, 0.17, 0.5391], ["Ga", 0.4978, 0.518, 0.5426], ["Ga", 0.6516, 0.8172, 0.5456], ["Ga", 0.5041, 0.0055, 0.5491], ["Ga", 0.6624, 0.3364, 0.5493], ["Ga", 0.8306, 0.6684, 0.5482], ["Ga", 0.8384, 0.1682, 0.5488], ["N", 0.1722, 0.6627, 0.5354], ["N", 0.3353, 0.0023, 0.5348], ["N", 0.1614, 0.1612, 0.5335], ["N", 0.324, 0.4928, 0.5315], ["N", 0.5005, 0.8413, 0.533], ["N", 0.4986, 0.3432, 0.5341], ["N", 0.671, 0.6675, 0.5313], ["N", 0.83, 0.9917, 0.5377], ["N", 0.6707, 0.1721, 0.5357], ["N", 0.8353, 0.5003, 0.5364], ["N", 0.0025, 0.8288, 0.5349], ["N", 0.0008, 0.333, 0.534], ["Ga", 0.1665, 0.6656, 0.497], ["Ga", 0.3335, 0.9972, 0.4962], ["Ga", 0.1634, 0.1654, 0.4954], ["Ga", 0.3314, 0.4988, 0.4945], ["Ga", 0.5006, 0.8353, 0.4955], ["Ga", 0.5024, 0.3363, 0.4954], ["Ga", 0.669, 0.6678, 0.4946], ["Ga", 0.8333, 0.999, 0.4979], ["Ga", 0.6678, 0.1674, 0.4975], ["Ga", 0.8341, 0.5005, 0.4976], ["Ga", 0.0002, 0.8328, 0.4973], ["Ga", 0.9994, 0.3338, 0.4964], ["N", 0.0, 0.5, 0.4836], ["N", 0.1667, 0.8333, 0.4836], ["N", 0.0, 0.0, 0.4836], ["N", 0.1667, 0.3333, 0.4836], ["N", 0.3333, 0.6667, 0.4836], ["N", 0.3333, 0.1667, 0.4836], ["N", 0.5, 0.5, 0.4836], ["N", 0.6667, 0.8333, 0.4836], ["N", 0.5, 0.0, 0.4836], ["N", 0.6667, 0.3333, 0.4836], ["N", 0.8333, 0.6667, 0.4836], ["N", 0.8333, 0.1667, 0.4836], ["Ga", 0.0, 0.5, 0.4455], ["Ga", 0.1667, 0.8333, 0.4455], ["Ga", 0.0, 0.0, 0.4455], ["Ga", 0.1667, 0.3333, 0.4455], ["Ga", 0.3333, 0.6667, 0.4455], ["Ga", 0.3333, 0.1667, 0.4455], ["Ga", 0.5, 0.5, 0.4455], ["Ga", 0.6667, 0.8333, 0.4455], ["Ga", 0.5, 0.0, 0.4455], ["Ga", 0.6667, 0.3333, 0.4455], ["Ga", 0.8333, 0.6667, 0.4455], ["Ga", 0.8333, 0.1667, 0.4455], ["N", 0.1667, 0.6667, 0.433], ["N", 0.3333, 1.0, 0.433], ["N", 0.1667, 0.1667, 0.433], ["N", 0.3333, 0.5, 0.433], ["N", 0.5, 0.8333, 0.433], ["N", 0.5, 0.3333, 0.433], ["N", 0.6667, 0.6667, 0.433], ["N", 0.8333, 1.0, 0.433], ["N", 0.6667, 0.1667, 0.433], ["N", 0.8333, 0.5, 0.433], ["N", 0.0, 0.8333, 0.433], ["N", 1.0, 0.3333, 0.433], ["Ga", 0.1667, 0.6667, 0.3949], ["Ga", 0.3333, 1.0, 0.3949], ["Ga", 0.1667, 0.1667, 0.3949], ["Ga", 0.3333, 0.5, 0.3949], ["Ga", 0.5, 0.8333, 0.3949], ["Ga", 0.5, 0.3333, 0.3949], ["Ga", 0.6667, 0.6667, 0.3949], ["Ga", 0.8333, 1.0, 0.3949], ["Ga", 0.6667, 0.1667, 0.3949], ["Ga", 0.8333, 0.5, 0.3949], ["Ga", 0.0, 0.8333, 0.3949], ["Ga", 1.0, 0.3333, 0.3949], ["N", 0.0, 0.5, 0.3824], ["N", 0.1667, 0.8333, 0.3824], ["N", 0.0, 0.0, 0.3824], ["N", 0.1667, 0.3333, 0.3824], ["N", 0.3333, 0.6667, 0.3824], ["N", 0.3333, 0.1667, 0.3824], ["N", 0.5, 0.5, 0.3824], ["N", 0.6667, 0.8333, 0.3824], ["N", 0.5, 0.0, 0.3824], ["N", 0.6667, 0.3333, 0.3824], ["N", 0.8333, 0.6667, 0.3824], ["N", 0.8333, 0.1667, 0.3824], ["Ga", 0.0, 0.5, 0.3443], ["Ga", 0.1667, 0.8333, 0.3443], ["Ga", 0.0, 0.0, 0.3443], ["Ga", 0.1667, 0.3333, 0.3443], ["Ga", 0.3333, 0.6667, 0.3443], ["Ga", 0.3333, 0.1667, 0.3443], ["Ga", 0.5, 0.5, 0.3443], ["Ga", 0.6667, 0.8333, 0.3443], ["Ga", 0.5, 0.0, 0.3443], ["Ga", 0.6667, 0.3333, 0.3443], ["Ga", 0.8333, 0.6667, 0.3443], ["Ga", 0.8333, 0.1667, 0.3443], ["N", 0.1667, 0.6667, 0.3318], ["N", 0.3333, 1.0, 0.3318], ["N", 0.1667, 0.1667, 0.3318], ["N", 0.3333, 0.5, 0.3318], ["N", 0.5, 0.8333, 0.3318], ["N", 0.5, 0.3333, 0.3318], ["N", 0.6667, 0.6667, 0.3318], ["N", 0.8333, 1.0, 0.3318], ["N", 0.6667, 0.1667, 0.3318], ["N", 0.8333, 0.5, 0.3318], ["N", 0.0, 0.8333, 0.3318], ["N", 1.0, 0.3333, 0.3318], ["H", 0.3333, 1.0, 0.3119], ["H", 0.1667, 0.1667, 0.3119], ["H", 0.3333, 0.5, 0.3119], ["H", 0.5, 0.8333, 0.3119], ["H", 0.6667, 0.6667, 0.3119], ["H", 0.6667, 0.1667, 0.3119], ["H", 0.8333, 0.5, 0.3119], ["H", 0.0, 0.8333, 0.3119], ["H", 1.0, 0.3333, 0.3119], ["Ga", 0.9919, 0.4927, 0.9966], ["Ga", 0.1754, 0.8348, 0.9975], ["Ga", 0.9968, 0.0083, 0.9985], ["Ga", 0.1699, 0.3346, 0.0002], ["Ga", 0.3404, 0.6681, 0.0009], ["Ga", 0.3328, 0.1655, 0.0003], ["Ga", 0.4977, 0.502, 0.9989], ["Ga", 0.6635, 0.8496, 0.0046], ["Ga", 0.5178, 0.0026, 0.0026], ["Ga", 0.6628, 0.3288, 0.0004], ["Ga", 0.8358, 0.6792, 0.9966], ["Ga", 0.8158, 0.1486, 0.0017], ["N", 0.1642, 0.661, 0.0105], ["N", 0.3433, 0.0028, 0.011], ["N", 0.1677, 0.1668, 0.0125], ["N", 0.3341, 0.4996, 0.0133], ["N", 0.4939, 0.8321, 0.0163], ["N", 0.4977, 0.3356, 0.0121], ["N", 0.6645, 0.6744, 0.0104], ["N", 0.8365, 0.9998, 0.0156], ["N", 0.6694, 0.1723, 0.0157], ["N", 0.8309, 0.5057, 0.0102], ["N", 0.0072, 0.8412, 0.0101], ["N", 0.9928, 0.3243, 0.0101], ["Ga", 0.1659, 0.6657, 0.0493], ["Ga", 0.3345, 0.0001, 0.05], ["Ga", 0.1664, 0.1664, 0.0503], ["Ga", 0.3338, 0.5, 0.0507], ["Ga", 0.4984, 0.8328, 0.0529], ["Ga", 0.4996, 0.3336, 0.0502], ["Ga", 0.6667, 0.6668, 0.0498], ["Ga", 0.8351, 0.0008, 0.0523], ["Ga", 0.6672, 0.1678, 0.0523], ["Ga", 0.8336, 0.5013, 0.0491], ["Ga", 0.0012, 0.8347, 0.049], ["Ga", 0.999, 0.3325, 0.0495], ["N", 0.0, 0.5, 0.0631], ["N", 0.1667, 0.8333, 0.0631], ["N", 0.0, 0.0, 0.0631], ["N", 0.1667, 0.3333, 0.0631], ["N", 0.3333, 0.6667, 0.0631], ["N", 0.3333, 0.1667, 0.0631], ["N", 0.5, 0.5, 0.0631], ["N", 0.6667, 0.8333, 0.0631], ["N", 0.5, 0.0, 0.0631], ["N", 0.6667, 0.3333, 0.0631], ["N", 0.8333, 0.6667, 0.0631], ["N", 0.8333, 0.1667, 0.0631], ["Ga", 0.0, 0.5, 0.1012], ["Ga", 0.1667, 0.8333, 0.1012], ["Ga", 0.0, 0.0, 0.1012], ["Ga", 0.1667, 0.3333, 0.1012], ["Ga", 0.3333, 0.6667, 0.1012], ["Ga", 0.3333, 0.1667, 0.1012], ["Ga", 0.5, 0.5, 0.1012], ["Ga", 0.6667, 0.8333, 0.1012], ["Ga", 0.5, 0.0, 0.1012], ["Ga", 0.6667, 0.3333, 0.1012], ["Ga", 0.8333, 0.6667, 0.1012], ["Ga", 0.8333, 0.1667, 0.1012], ["N", 0.1667, 0.6667, 0.1137], ["N", 0.3333, 1.0, 0.1137], ["N", 0.1667, 0.1667, 0.1137], ["N", 0.3333, 0.5, 0.1137], ["N", 0.5, 0.8333, 0.1137], ["N", 0.5, 0.3333, 0.1137], ["N", 0.6667, 0.6667, 0.1137], ["N", 0.8333, 1.0, 0.1137], ["N", 0.6667, 0.1667, 0.1137], ["N", 0.8333, 0.5, 0.1137], ["N", 0.0, 0.8333, 0.1137], ["N", 1.0, 0.3333, 0.1137], ["Ga", 0.1667, 0.6667, 0.1518], ["Ga", 0.3333, 1.0, 0.1518], ["Ga", 0.1667, 0.1667, 0.1518], ["Ga", 0.3333, 0.5, 0.1518], ["Ga", 0.5, 0.8333, 0.1518], ["Ga", 0.5, 0.3333, 0.1518], ["Ga", 0.6667, 0.6667, 0.1518], ["Ga", 0.8333, 1.0, 0.1518], ["Ga", 0.6667, 0.1667, 0.1518], ["Ga", 0.8333, 0.5, 0.1518], ["Ga", 0.0, 0.8333, 0.1518], ["Ga", 1.0, 0.3333, 0.1518], ["N", 0.0, 0.5, 0.1643], ["N", 0.1667, 0.8333, 0.1643], ["N", 0.0, 0.0, 0.1643], ["N", 0.1667, 0.3333, 0.1643], ["N", 0.3333, 0.6667, 0.1643], ["N", 0.3333, 0.1667, 0.1643], ["N", 0.5, 0.5, 0.1643], ["N", 0.6667, 0.8333, 0.1643], ["N", 0.5, 0.0, 0.1643], ["N", 0.6667, 0.3333, 0.1643], ["N", 0.8333, 0.6667, 0.1643], ["N", 0.8333, 0.1667, 0.1643], ["Ga", 0.0, 0.5, 0.2024], ["Ga", 0.1667, 0.8333, 0.2024], ["Ga", 0.0, 0.0, 0.2024], ["Ga", 0.1667, 0.3333, 0.2024], ["Ga", 0.3333, 0.6667, 0.2024], ["Ga", 0.3333, 0.1667, 0.2024], ["Ga", 0.5, 0.5, 0.2024], ["Ga", 0.6667, 0.8333, 0.2024], ["Ga", 0.5, 0.0, 0.2024], ["Ga", 0.6667, 0.3333, 0.2024], ["Ga", 0.8333, 0.6667, 0.2024], ["Ga", 0.8333, 0.1667, 0.2024], ["N", 0.1667, 0.6667, 0.2149], ["N", 0.3333, 1.0, 0.2149], ["N", 0.1667, 0.1667, 0.2149], ["N", 0.3333, 0.5, 0.2149], ["N", 0.5, 0.8333, 0.2149], ["N", 0.5, 0.3333, 0.2149], ["N", 0.6667, 0.6667, 0.2149], ["N", 0.8333, 1.0, 0.2149], ["N", 0.6667, 0.1667, 0.2149], ["N", 0.8333, 0.5, 0.2149], ["N", 0.0, 0.8333, 0.2149], ["N", 1.0, 0.3333, 0.2149], ["H", 0.3333, 1.0, 0.2348], ["H", 0.1667, 0.1667, 0.2348], ["H", 0.3333, 0.5, 0.2348], ["H", 0.5, 0.8333, 0.2348], ["H", 0.6667, 0.6667, 0.2348], ["H", 0.6667, 0.1667, 0.2348], ["H", 0.8333, 0.5, 0.2348], ["H", 0.0, 0.8333, 0.2348], ["H", 1.0, 0.3333, 0.2348], ["Ba", 0.6538, 0.0077, 0.8171], ["Ta", 0.2446, 0.9875, 0.7385], ["O", 0.7599, 0.5025, 0.883], ["Ba", 0.8301, 0.8051, 0.8679], ["O", 0.9257, 0.8676, 0.6492], ["Ba", 0.4241, 0.2189, 0.8023], ["Ba", 0.0576, 0.9136, 0.9383], ["O", 0.8484, 0.0582, 0.7793], ["O", 0.9618, 0.0438, 0.9649], ["O", 0.7156, 0.6959, 0.8222], ["O", 0.4503, 0.8477, 0.9118], ["O", 0.61, 0.3291, 0.583], ["O", 0.7865, 0.6753, 0.5821], ["Ba", 0.0641, 0.2649, 0.8343], ["O", 0.391, 0.9877, 0.8118], ["O", 0.5623, 0.4916, 0.7832], ["Ba", 0.4937, 0.4513, 0.7271], ["O", 0.0152, 0.4882, 0.5857], ["Ba", 0.2568, 0.7474, 0.8003], ["O", 0.1885, 0.8163, 0.5833], ["Ba", 0.2105, 0.645, 0.9404], ["O", 0.6057, 0.8905, 0.6395], ["O", 0.0584, 0.9281, 0.7317], ["Ta", 0.5404, 0.6079, 0.8061], ["O", 0.4072, 0.6979, 0.9676], ["Ba", 0.2968, 0.0606, 0.605], ["O", 0.8701, 0.0145, 0.8413], ["O", 0.6935, 0.7028, 0.7274], ["O", 0.2765, 0.8968, 0.6404], ["O", 0.5054, 0.739, 0.7897], ["Ba", 0.5553, 0.5003, 0.6046], ["Ba", 0.8864, 0.3608, 0.69], ["O", 0.6883, 0.429, 0.7], ["O", 0.8637, 0.245, 0.7369], ["O", 0.0545, 0.3449, 0.7854], ["O", 0.2013, 0.1397, 0.8309], ["O", 0.2538, 0.5762, 0.8899], ["O", 0.2501, 0.8362, 0.7535], ["Ba", 0.4914, 0.0833, 0.9375], ["Ba", 0.378, 0.7712, 0.6114], ["O", 0.8286, 0.7066, 0.9614], ["Ba", 0.8108, 0.5132, 0.8118], ["O", 0.858, 0.3545, 0.8521], ["Ba", 0.7509, 0.4739, 0.9384], ["Ba", 0.2776, 0.9879, 0.8549], ["O", 0.979, 0.467, 0.9609], ["O", 0.7275, 0.2405, 0.9059], ["Ta", 0.6053, 0.3916, 0.6646], ["Ba", 0.492, 0.9861, 0.6723], ["O", 0.4998, 0.4837, 0.6772], ["Ba", 0.9695, 0.9443, 0.8042], ["Ba", 0.8816, 0.6407, 0.731], ["O", 0.2157, 0.3838, 0.7107], ["Ba", 0.8518, 0.9788, 0.6156], ["O", 0.8858, 0.1998, 0.5834], ["Ba", 0.9727, 0.7083, 0.6131], ["Ba", 0.0483, 0.6255, 0.8708], ["Ba", 0.6911, 0.1991, 0.6124], ["Ta", 0.4256, 0.733, 0.8837], ["Ba", 0.2484, 0.3478, 0.6626], ["O", 0.4938, 0.6602, 0.569], ["Ta", 0.882, 0.3063, 0.7715], ["O", 0.48, 0.3189, 0.9209], ["O", 0.0482, 0.9963, 0.5847], ["O", 0.9803, 0.2583, 0.6324], ["O", 0.496, 0.8134, 0.7043], ["O", 0.0431, 0.6176, 0.6974], ["O", 0.6372, 0.2697, 0.967], ["O", 0.0351, 0.722, 0.828], ["Ba", 0.6517, 0.8829, 0.7455], ["O", 0.5064, 0.0026, 0.5841], ["O", 0.3265, 0.0278, 0.7063], ["Ta", 0.0715, 0.3683, 0.6029], ["O", 0.3086, 0.1582, 0.963], ["O", 0.7272, 0.5287, 0.6421], ["O", 0.5678, 0.6864, 0.8877], ["O", 0.2071, 0.3544, 0.9649], ["Ta", 0.7136, 0.3203, 0.875], ["Ba", 0.9794, 0.2464, 0.9393], ["O", 0.0556, 0.8302, 0.8911], ["O", 0.2247, 0.2907, 0.9161], ["O", 0.4038, 0.4957, 0.8298], ["O", 0.4435, 0.2849, 0.642], ["O", 0.5366, 0.239, 0.8593], ["O", 0.9143, 0.4898, 0.7685], ["O", 0.6663, 0.2538, 0.6613], ["O", 0.2235, 0.4972, 0.623], ["O", 0.1888, 0.3316, 0.5811], ["Ba", 0.0786, 0.1914, 0.743], ["O", 0.2083, 0.8471, 0.9623], ["Ba", 0.1031, 0.8553, 0.6755], ["Ba", 0.2561, 0.6397, 0.7196], ["Ba", 0.4176, 0.3946, 0.8771], ["O", 0.6611, 0.9975, 0.9773], ["O", 0.4972, 0.4874, 0.9618], ["Ta", 0.3454, 0.3215, 0.9445], ["Ba", 0.6673, 0.7544, 0.6755], ["Ba", 0.6205, 0.761, 0.9443], ["O", 0.4053, 0.8095, 0.8532], ["O", 0.7293, 0.2463, 0.7944], ["O", 0.2987, 0.1533, 0.7574]]}, "definitions": "The barrier for holes is the channel's valence edge less the insulator's, and that for electrons is the insulator's conduction edge less the channel's. By our own rule, the glass's valence edge passes over one filled level for every 20 anions, which in oxides usually puts it 0.2 to 0.7 eV under the highest, and with nitrogen can put it further. Its conduction edge passes over up to as many empty levels that are spread over fewer than ten atoms.", "run_times": ["r²SCAN and HSE06 on the channel's crystal (4 atoms): 11 s on 16 vCPUs (Intel Xeon).", "melt, quench and vibrations of the glass with PET-MAD, 6 runs (92 atoms): 702 to 2,496 s each on 4 vCPUs (AMD EPYC, Intel Xeon).", "r²SCAN relaxation of the glass in the DFT code, 6 runs (92 atoms): 382 to 1,704 s each on 16 vCPUs (Intel Xeon).", "levels of the glass in the DFT code, once with HSE06 and twice with dielectric-dependent PBE0, 6 runs (92 atoms): 445 to 846 s each on 16 vCPUs (Intel Xeon).", "melt and quench of the insulator on the channel with PET-MAD, 10 runs (269 atoms): 877 to 1,383 s each on 16 vCPUs (AMD EPYC, Intel Xeon).", "r²SCAN relaxation of the stack in the DFT code, 10 runs (359 atoms): 505 to 1,134 s each on 16 vCPUs (Intel Xeon)."]}